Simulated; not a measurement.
{"formula": "Ba3FeSb2O9", "space_group": "C2/m", "property": "Mössbauer parameters", "of": {"nucleus": "121Sb"}, "method": {"name": "r²SCAN", "program": "dft", "known_error": "In our tests its isomer shifts missed 16 measured ones by 0.5 mm/s on average, and its quadrupole couplings missed 83 measured ones of various elements, three of them Sb's, by 10% in the median."}, "notes": ["The parameters are for atoms at rest. Velocities are for the γ ray of 37.13 keV. They are calculated without the U, on the structure and in the magnetic order that r²SCAN+U gave. The coupling is eQVzz, for the ground level's tabulated quadrupole moment Q of −543 mb (Stone, IAEA, INDC(NDS)-0833, 2021).", "The hyperfine field rests on the calculated magnetic order, leaves out its orbital and dipolar parts, and isn't given as a value. At Sb in Pd₂MnSb it was 15% too large (Phys. Rev. C 13, OSTI 7362589).", "The isomer shift is against InSb, from the density at the nucleus by a straight line that is fitted to the measured shifts of 16 sites. In our tests that line put InSb itself at +0.47 mm/s, and not at zero. How well it ranks similar crystals hasn't been tested.", "Spin–orbit coupling is left out, which can move the gradients at and beside Sb. In our tests it moved some heavy elements' by next to nothing, and Bi's in Bi₂Se₃ by over half.", "The gradients are those of the magnetic state, whose order, uneven filling of the orbitals or slight distortion can give a site a gradient or an asymmetry that the structure's symmetry forbids.", "Where the asymmetry is near 1, the signs and Vzz's axis say little.", "The remaining notes are on the crystal's structure and ground state.", "r²SCAN+U can choose the wrong magnetic order, or give one to a crystal that really has none.", "With a U, an order of the d orbitals can distort a crystal far more than it really does."], "caution": "The crystal's structure or ground state is in some doubt; see the notes after the results.", "structure": {"cell": {"a": 9.984, "b": 5.827, "c": 7.146, "beta": 91.21}, "sites": [["Ba", "2a", 0, 0, 0], ["Ba", "4i", 0.3345, 0, 0.3441], ["Fe", "2c", 0, 0, 0.5], ["Sb", "4i", 0.3315, 0, 0.8292], ["O", "2b", 0, 0.5, 0], ["O", "4e", 0.25, 0.25, 0], ["O", "4i", 0.1654, 0, 0.6781], ["O", "8j", 0.09, 0.2586, 0.3211]], "relaxed_in": "r²SCAN+U (U = 2.5 eV on Fe)", "starting_structure": "a calculated one from the Alexandria database"}, "values": {"sites": {"Sb": {"isomer_shift_mm_per_s": 6.47, "quadrupole_coupling_mm_per_s": -1.1, "Vzz_1e21_V_per_m2": 2.51, "asymmetry": 0.82, "Vzz_axis": "at 71° to its shortest bond (to O)", "contact_hyperfine_field_T": null}}}, "ground_state": {"method": "r²SCAN+U", "program": "dft", "energy_above_hull_meV_per_atom": 13, "magnetic_order": "antiferromagnetic"}, "notes_on_the_results": {"notes": ["At Sb the calculation gives a contact hyperfine field of size 8.7 T.", "By Löwdin's projections, Sb's valence shell holds 0.99 s and 1.78 p electrons, of which the p orbital along the axis of Vzz holds 0.59 electrons, and the two across it 0.59 each on average. These counts move charge from anions to cations, so they compare only between sites with like neighbours, and to about 0.03 electron. In our tests an imbalance of under 0.2 electron followed the gradient poorly. In a few test crystals an s electron was worth about −19 mm/s of shift, and a p electron +1.", "The remaining notes are on the crystal's structure and ground state.", "The crystal's relaxation began in space group P-3m1 with 15 atoms in the primitive cell, and didn't keep that symmetry.", "The electrons with a U may settle in several states, and this is the lowest that a search found in this cell.", "The ground state's Fermi level lies about 0.5 eV above a gap of about 0.9 eV, with 2 electrons between them for every 30 atoms.", "The crystal comes out as a metal with its U, which suits insulators: a U favours moments, and an order of charges or orbitals that would open a gap can be missed."]}, "run_times": {"this_property": ["r²SCAN single point, 3 runs (30 atoms, spin-polarised): from 54 s (24 k-points) to 7.9 min (252 k-points) on 16 vCPUs (AMD EPYC), summing to 15 min.", "r²SCAN single point with electric field gradients, 2 runs (30 atoms, spin-polarised): 4.1 min (160 k-points) and 6.2 min (288 k-points) on 16 vCPUs (AMD EPYC).", "Together these used 6.7 vCPU-hours."]}}